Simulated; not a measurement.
{"formula": "Nb2Al0.25Ga0.75C", "space_group": "P6_3/mmc", "property": "random alloy", "of": {"alloy": "Nb2Al1-xGaxC", "x": 0.75}, "method": {"name": "r²SCAN on a special quasirandom cell of 64 atoms, at 0 K and without the entropy of mixing", "program": "The DFT code, and icet 4.0 for the arrangement", "known_error": "We have no test on such alloys, and in our tests on eight alloys of two metals, the mixing energy missed the measured or fitted one by 17 meV per atom on average, and by 48 in Cu–Au."}, "notes": ["Neither end member was found to have moments, and the cell was calculated without spin.", "The cell holds only 4 Al atoms, so it is a rough stand-in for a random alloy.", "The distances are means over each shared site's 12 nearest atoms."], "structure": {"cell": {"a": 3.128, "c": 13.668}, "sites": [["Nb", "4f", "1/3", "2/3", 0.5899], [{"Al": 0.25, "Ga": 0.75}, "2c", "1/3", "2/3", 0.25], ["C", "2a", 0, 0, 0]], "relaxed_in": "r²SCAN", "starting_structure": "one between the relaxed Nb2AlC and Nb2GaC, both begun in the structure of Nb2AlC, which is a calculated one from the Materials Project"}, "values": {"mixing_energy_meV_per_atom": 2.5, "interaction_parameter_eV_per_shared_site": 0.053, "formation_energy_eV_per_atom": -0.6, "density_g_per_cm3": 7.37, "volume_Å3_per_atom": 14.48, "volume_above_vegards_law_percent": 0.0, "mean_nearest_neighbour_distances_Å": {"Nb–Al": 2.84, "Nb–Ga": 2.84, "Al–Al": 3.11, "Al–Ga": 3.12, "Ga–Ga": 3.14}}, "ground_state": {"method": "r²SCAN", "program": "dft", "energy_above_hull_meV_per_atom": 4}, "notes_on_the_results": {"notes": ["The mixing energy takes the end members on the cell's own k-points, and would be 1.6 meV per atom with them on their usual meshes. In our tests on small cells of metals, the k-points left errors of up to 4 meV per atom in the mixing energy.", "The structure is the supercell's average, in Nb2AlC's symmetry, and the atoms lie up to 0.05 Å from its sites. A learned potential took the relaxation's first steps, and DFT finished it.", "The formation energy is relative to bcc Nb, α-Ga, fcc Al and graphite."]}, "run_times": {"this_property": ["r²SCAN single point, 5 runs (8 atoms): from 5 s (363 k-points, light settings) to 11 s (363 k-points, spin-polarised, light settings) on 4 vCPUs, summing to 41 s.", "r²SCAN relaxation (8 atoms, 432 k-points, 4 steps): 6 s on 4 vCPUs (AMD EPYC 9R45).", "r²SCAN single point with band energies (8 atoms, 507 k-points, bands at 164 k-points): 10 s on 4 vCPUs (Intel Xeon 6975P-C).", "The learned potential PET-MAD, first guess at the structure, which DFT may not use (8 atoms): 8 s on 4 vCPUs (AMD EPYC).", "r²SCAN single point, 7 runs (8 atoms): from 5 s (363 k-points, light settings) to 73 s (960 k-points) on 4 vCPUs, summing to 2.7 min.", "r²SCAN single point (64 atoms, 120 k-points): 4.6 min on 16 vCPUs (Intel Xeon).", "r²SCAN relaxation (8 atoms, 432 k-points, 5 steps): 25 s on 4 vCPUs (Intel Xeon).", "r²SCAN relaxation (64 atoms, 60 k-points, 4 steps): 6.3 min on 16 vCPUs (Intel Xeon).", "r²SCAN single point with band energies (8 atoms, 441 k-points, bands at 164 k-points): 39 s on 4 vCPUs (Intel Xeon).", "The learned potential PET-MAD, relaxations of the shaken end members, with the choice of their supercell (64 atoms): 21 s on 4 vCPUs (Intel Xeon).", "icet and the learned potential PET-MAD, search for a special quasirandom structure, and its relaxation to start DFT from (64 atoms): 64 s on 4 vCPUs (AMD EPYC).", "Together these used 3.3 vCPU-hours.", "Its runs, timed or not, include those on its pure end members."]}}